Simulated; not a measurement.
{"formula": "VCoB", "space_group": "Cmcm", "property": "magnetic ground state among collinear orders", "method": {"name": "r²SCAN", "program": "dft", "known_error": "On metals of V to Ni other than oxides and halides in our tests, it told rightly whether a magnet has a net moment or is an antiferromagnet in 82 of 96, made strong magnets' net moments 14% too large on average, and gave moments to 13 of 22 that have no magnetic order. Its competing phases and elements may have used any of our builds. Put on one zero, their energies agreed within 0.13 meV per atom in nine of ten, but about one magnetic run in fifty ended in another state."}, "notes": ["The moments are spins alone, and a site's is that within a sphere whose radius is about 0.4 of its atom's shortest bond.", "Moments that are too large can reverse the polarisation's sign, as they do in iron.", "r²SCAN puts the magnetic metals Cr, Fe and Co too low in energy beside many of their compounds, so one that has been made can seem unstable, most of all where that element is among its competing phases.", "In our tests r²SCAN made most magnetic metals' net moments too large, a few by over half. A weak moment can be several times too large, and even a large one may not be real."], "caution": "Some of these results are doubtful; see the notes after them.", "values": {"magnetic_order": "ferromagnetic", "kind_of_order_is_decided_in_this_method": true, "net_moment_μB_per_formula_unit": 1.75, "magnetisation_T": 0.7, "site_moments_μB": {"V": 0.08, "Co": 1.74}, "spin_polarisation_at_fermi_level_percent": -15, "list_of_orders": [{"order": "parallel spins", "energy_meV_per_magnetic_atom": 0}, {"order": "spins opposed in none of the Co–Co pairs at 2.45 Å, none at 3.01 Å and all at 5.54 Å", "energy_meV_per_magnetic_atom": 4.2}, {"order": "spins opposed in 1/4 of the Co–Co pairs at 2.45 Å, half at 3.01 Å and 1/4 at 5.54 Å", "energy_meV_per_magnetic_atom": 60}, {"order": "spins opposed in half of the Co–Co pairs at 2.45 Å, all at 3.01 Å and half at 5.54 Å", "energy_meV_per_magnetic_atom": 93}, {"order": "spins opposed in all of the Co–Co pairs at 2.45 Å, none at 3.01 Å and none at 5.54 Å", "energy_meV_per_magnetic_atom": 204}]}, "structure": {"cell": {"a": 3.005, "b": 13.211, "c": 2.923}, "sites": [["V", "4c", 0, 0.0897, 0.25], ["Co", "4c", 0, 0.2979, 0.25], ["B", "4c", 0, 0.4646, 0.25]], "relaxed_in": "r²SCAN", "starting_structure": "a calculated one from the Alexandria database"}, "ground_state": {"method": "r²SCAN", "program": "dft", "energy_above_hull_meV_per_atom": 75}, "notes_on_the_results": {"notes": ["By their coarse meshes of k-points, the list's energies can be several meV off.", "The polarisation is averaged over about 0.1 eV, and is negative since it favours the minority spin.", "This is the lowest state found from 11 collinear starts. The list's distances and energies, per Co, are from rougher runs with fewer k-points, on the structure relaxed from parallel spins. With the two compared states relaxed and with the full k-points, the best other state lies 4.9 meV per Co higher. The list leaves out further states, from +111 up."]}}